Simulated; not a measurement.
{"formula": "Sr(NH2)2", "space_group": "P2_1/c", "property": "orbital make-up of the electronic states", "method": {"name": "r²SCAN, with Löwdin's projections of the states", "program": "our DFT code", "known_error": "In our tests on 61 crystals, our DFT code and VASP agreed within 0.05 eV on a centre and 1 point on a share nine times in ten, but another choice of orbitals often changes a share by 10 to 60% of itself, and typically moves a centre by 0.1 eV, or by 0.3 for an early metal's d and 0.7 for a metal's p."}, "notes": ["Our DFT code projects the states on free atoms' orbitals, made orthogonal by Löwdin's method, and our own script averages over energy, so counts and shares are approximate.", "A shell's centre is the mean energy of the middle 80% of its filled states, over all its element's atoms, and its marks are the means around their 10% and 90% points. Its count includes its share of the bonds, so a formally empty shell has one too.", "What a shell has below the lowest energy that is counted, as in the 2s bands of N, O and F, is left out, so its count can be short.", "Energies are from the valence-band top, and states are counted down to −12 eV. A shell may have gaps between its marks, so its centre is a mean and needn't be a level. Weight in a distant band can pull a mark far out, and the centre too.", "The shares of the highest filled and the lowest empty state are means over any states that are degenerate with them. Those within 0.3 eV can differ, since a flatter band nearby can outweigh that state.", "The empty d shell of Sr is projected on for the shares, and not for the counts.", "The d shell of Sr is wide enough to take in part of the neighbours' states, so its weight in the filled states can be too high.", "The remaining notes are on the crystal's structure and ground state.", "The gap in r²SCAN is typically 20 to 30% too narrow, by our tests."], "caution": "Some of these results are doubtful; see the notes after them.", "values": {"filled_shells": {"N 2p": {"electrons_per_atom": 4.5, "centre_eV": -2.6, "lower_mark_eV": -6.1, "upper_mark_eV": -0.4}, "H 1s": {"electrons_per_atom": 0.4, "centre_eV": -5.75, "lower_mark_eV": -6.3, "upper_mark_eV": -3.2}}, "shares_within_0.3_eV_of_the_valence_band_top_percent": {"N 2p": 93, "Sr 4d": 4, "the rest": 4}, "shares_within_0.3_eV_of_the_conduction_band_bottom_percent": {"H 1s": 21, "N 2p": 7, "Sr 4d": 1, "the rest": 71}, "shares_of_the_highest_filled_state_percent": {"N 2p": 96, "Sr 4d": 1, "the rest": 3}, "shares_of_the_lowest_empty_state_percent": {"H 1s": 20, "N 2p": 4, "the rest": 75}}, "structure": {"cell": {"a": 6.734, "b": 7.682, "c": 6.644, "beta": 109.59}, "sites": [["Sr", "4e", 0.2498, 0.1218, 0.0013], ["N", "4e", 0.0077, 0.646, 0.2798], ["N", "4e", 0.4738, 0.1137, 0.7482], ["H", "4e", 0.0417, 0.5998, 0.1508], ["H", "4e", 0.1232, 0.737, 0.342], ["H", "4e", 0.3971, 0.6771, 0.7642], ["H", "4e", 0.4324, 0.0309, 0.6201]], "relaxed_in": "r²SCAN", "starting_structure": "a calculated one from the Materials Project"}, "ground_state": {"method": "r²SCAN", "program": "our DFT code", "energy_above_hull_meV_per_atom": 0, "magnetic_order": "none"}, "notes_on_the_results": {"notes": ["The rest of the states lies in shells that aren't named, such as most elements' outer s, or in no orbital, as between the atoms. At the conduction-band bottom it is so large that the named shells are a poor description. Most metals' empty p shells aren't projected on, so their neighbours' counts and shares take in part of that weight."]}, "run_times": {"this_property": ["Our DFT code, r²SCAN single point with density of states, 2 runs (28 atoms, 4×4×4 k-mesh, 648-point k-mesh for the density of states): 36 s each on 16 vCPUs (AMD EPYC).", "Of these, the runs added for the analysis of the shells (methods run: r²SCAN) used 9.6 vCPU-minutes.", "Of these, the runs added for the analysis of the band edges (methods run: r²SCAN) used 9.6 vCPU-minutes.", "A calculation may also rest on runs that weren't added for it."]}}